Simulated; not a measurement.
{"film": "amorphous In–Ga–Zn oxide (In:Ga:Zn = 5:1:3)", "defect": "one added H", "series": "Added H atoms in amorphous In–Ga–Zn oxide (In:Ga:Zn = 5:1:3), from site to site", "method": "Plane-wave PAW DFT in our DFT code, at the one k-point (¼, ¼, ¼) and at the film's own fixed lattice. r²SCAN found the structures, with the middle of a smooth cutoff at 330 eV in the searches and then at 540 eV. HSE06, DD-PBE0 and HISS are single points at those structures, at 510 eV. DD-PBE0 has 1/ε∞ = 0.255 of exact exchange, by the film's calculated ε∞, and HISS is a double range-separated hybrid. An even number of electrons was relaxed without spin, and then tested for a lower magnetic state in r²SCAN, but in the hybrids only at saddles with a narrow gap. \"HSE06, relaxed\" is no single point, but has each structure converged again in HSE06. At each charge DFT relaxed starting structures about the site, and for a full shell that stayed there a learned potential proposed more. The lowest form at the site was taken, which needn't be the lowest in the cell. Where hops were searched, it then settled, step by step, into any lower minimum that it reaches with its electrons kept, either over less than 0.2 eV or, if that minimum is no hop away, by a way no higher than its lowest hop. Values are for the settled form unless they say otherwise. H was searched throughout one sphere, of radius 3.5 Å about an O, so its forms lie at different places. At +1 it's a hydroxyl. At −1 it was searched as H⁻ on metal, and separately as a hydroxyl beside two electrons that metals trap within 4.2 Å of the H, and a level takes the lower of those in each method unless it says otherwise. That second search mostly began by drawing two metals together as the O between them made way. It had no learned potential, hops or settling, so how fast its form arises is unknown, and charge 0 wasn't started from it. A formation energy has the Fermi level at the conduction edge, counts O from ½O₂ and H from ½H₂ at rest, and has Kumagai and Oba's correction for a charge's images. A level (q/q′) is the Fermi level at which those charges tie. Levels are counted from the same method's conduction edge in the perfect cell, with its atoms at rest, so a negative one is in the gap and a positive one in the band. That edge is at Γ, from a 2×2×2 mesh. Electrons that spread over more than a quarter of the atoms are the band's, and give no value. Atoms' shares and charges, lengths and harmonic wavenumbers are r²SCAN's. A free energy adds the ideal gas and three modes for each atom that comes or goes, and no other change in the film's vibrations or edges. To see whether the glass itself had relaxed, each full shell's form was undone, with any missing O put back in the best of up to 25 holes. A form one hop away wasn't, and may include such a gain. It's the end of one of the lowest few hops, and others may end lower. In, Ga and Zn count as bonded to O within 2.65, 2.35 and 2.5 Å, and to H within 2.45, 2.2 and 2.25. A bond to O is broken or made if it passes that by 0.15 Å on both sides. Coordinates are in Å from the O, the vacant site, the H or the middle of two H.", "film's_making": "The film is modelled by 6 cubic, periodic and stoichiometric cells of 168 atoms, with no surface and no hydrogen of their own. A learned potential cooled each from a melt, at 10 K/ps from 1,900 to 700 K, at no pressure. 2 more of this film's cells were dropped for beginning to crystallise. r²SCAN relaxed the cells to zero pressure, though a cube keeps a shear stress of about 1 GPa, and aged them: it put a vacancy (neutral, and +2) or a proton at each O, or a hydride beside each metal atom, relaxed, undid that and relaxed again, and kept any form that was over 0.04 eV lower with no O–O or metal–metal bond. A wider search can still find lower ones. A sputtered or ALD film isn't made so, and its structure may differ.", "known_errors": "At 34 sites r²SCAN's search was repeated with twice the effort and another seed. Of their 60 forms, 49 kept their energy within 0.05 eV. Seven came out lower, by up to 0.4 eV (about 30% of r²SCAN's gap), and four higher, by up to 0.75. Forms in five compositions were relaxed again in cells eight times as large, in r²SCAN at the lower cutoff and with no new search. Some bare vacancies then gave their electrons to the band, and fell by 0.4 to 1.5 eV (30% of r²SCAN's gap or more), so the small cell can hold forms that a film wouldn't. They were all three neutral ones whose filled level lay within 0.3 eV of the conduction edge, three of 13 from there to 0.7, and seven of nine at +1 within 0.6, but none of 13 deeper forms. With electrons kept at the defect, 39 levels moved by 0.05 eV (root mean square; 4% of that gap), and 81 formation energies by 0.06, but 20 others, in which more than five atoms move over 0.5 Å, by 0.18 (15%). At the same structures, 16 r²SCAN levels differed in VASP by 0.04 eV, and 40 formation energies by 0.07 (root mean squares; 3 and 5% of the gap). From each method's conduction edge, 29 levels lay on average 0.57 eV higher in r²SCAN than in the RPA with G₀W₀'s edge, and 0.40 higher in HSE06 (19 and 14% of G₀W₀'s gap). DD-PBE0's and HISS's differed from the RPA's by 2 and 5% of it (root mean squares), though their gaps are 17% wider. Those tests were made before the hydroxyl was searched at −1. With about twice the starts its energy stayed within 0.05 eV at 17 of 24 sites, fell at six, by up to 0.3 eV (about 25% of r²SCAN's gap), and rose at one, by 0.4. A site then also starts from the whole cell's other minima, which lowered about one in eight, by a median of 0.3 eV and up to 1.2. Others may be missed by as much. In cells eight times as large, 20 forms with two electrons trapped beside one H were relaxed again too. Five of the nine whose filled level lay over r²SCAN's conduction edge or within 0.3 eV of it gave them to the band, but none of 11 deeper ones. With their electrons kept, their levels moved by 0.05 eV (root mean square; 3% of r²SCAN's gap). With the hydroxyl, 13 r²SCAN levels differed in VASP by 0.02 eV (2% of the gap), and 11 lay on average 0.57 eV over the RPA's, HSE06's 0.36 over, DD-PBE0's 0.04 under and HISS's 0.06 over (19, 12, 1 and 2% of G₀W₀'s gap). The correction for images puts its whole charge at the H, which by a model of two point charges lowers its level by about 0.02 eV.", "lab_check": "We found no measured thermodynamic level or formation energy of this defect in an amorphous film, so those and their trends with composition are unchecked. r²SCAN and HSE06 make H a shallow donor in crystalline ZnO, In₂O₃ and β-Ga₂O₃, as H or muonium is observed to be, while DD-PBE0 and HISS put its (+1/−1) level 0.3 eV under β-Ga₂O₃'s conduction edge. In dense amorphous InGaZnO₄ each method makes the lowest H⁺ stabler than the lowest H⁻ up to the conduction edge, in all eight cells, and in HSE06 no neutral atom was stable at any of 58 sites, as measured carriers and muons imply. A hydroxyl beside two trapped electrons, which was searched after that check, is stabler than the cell's lowest H⁺ at the edge in one of them in DD-PBE0 and HISS, and in none in r²SCAN or HSE06. With no bar set, H⁻'s filled level there (at the 50 or so sites where it stood out from the valence band) was on average 27% shallower in HSE06 than a measured state that grows with H but may be OH's, and 3 to 6% deeper in HISS and DD-PBE0. Five of hydrogen's harmonic wavenumbers in crystalline ZnO and In₂O₃ were 5.3% from measured ones in r²SCAN (root mean square, with the stretches' anharmonicity taken out), which just misses our bar of 5%. HSE06's gap of amorphous InGaZnO₄ is 21% under measured ones, and DD-PBE0's and HISS's are 8 to 9% over.", "cell": {"atoms": "In40 Ga8 Zn24 O96", "side_Å": 13.02, "film's_density_g/cm³": 6.31}, "site": "cell 4, site 110, an O that was chosen at random, apart from its cell's others", "cell's_gap_eV": {"r²SCAN": 1.19, "HSE06": 2.26, "DD-PBE0": 3.0, "HISS": 3.17, "HSE06, relaxed": 2.32}, "calculated_static_permittivity_in_the_correction": 14.3, "charges": [{"charge": "+1", "starting_structures": "53, of which 9 went to another place or bonding", "hydrogen_is": "a hydroxyl", "hydrogen": [{"nearest_O_Å": 1.003, "next_O_Å": 1.64, "between_those_O_Å": 2.62, "nearest_O's_metals": "In at 2.16 Å (6 O), In at 2.17 Å (6 O), In at 2.38 Å (5 O)", "Bader_charge_e": 0.63}], "from_the_chosen_site_Å": 2.38, "film's_change": {"furthest_move": "O by 2.19 Å", "move_over_0.5_Å": "9 O and 2 Zn", "bonds_broken": "6 In–O and 3 Zn–O", "bonds_made": "5 In–O and 2 Zn–O"}, "atoms_within_3.5_Å_xyz": "H 0.00 0.00 0.00; O 0.07 -0.99 0.14; O -0.54 1.55 -0.07; Zn -2.16 0.86 0.66; In -0.94 -2.21 -1.33; O -2.59 -0.81 -0.47; O 2.77 -0.29 0.34; In -0.56 -1.54 2.37; In 0.94 2.54 1.02; O 0.92 0.45 -2.71; In 1.87 -2.20 0.21; In -0.09 2.22 -2.09; In 2.61 0.30 -1.60; O 1.30 1.12 2.60; O -2.17 -0.24 2.29; O 1.88 2.43 -0.95; O 1.41 -2.06 2.41", "H's_wavenumbers_cm⁻¹": [2953, 1084, 1038], "formation_energy_eV": {"r²SCAN": -1.45, "HSE06": -1.21, "DD-PBE0": -0.89, "HISS": -0.82, "HSE06, relaxed": -1.17}, "of_which_the_images'_correction_in_r²SCAN_eV": 0.06, "a_lower_form_one_hop_away": {"hop": "the proton moves to another O", "barrier_in_r²SCAN_eV": 0.75, "formation_energy_eV": {"r²SCAN": -1.5, "HSE06": -1.34, "DD-PBE0": -1.02, "HISS": -1.0, "HSE06, relaxed": -1.3}}}, {"charge": "0", "searched_without": "any start from the hydroxyl beside trapped electrons, which with one electron may be a form too, and the lowest", "starting_structures": "2, of which 2 gave electrons to the conduction band", "no_form": "r²SCAN found none here, and the hybrids weren't tried."}, {"charge": "−1", "searched_as": "H⁻ on metal", "starting_structures": "45, of which 6 went to another place or bonding and 12 gave electrons to the conduction band", "hydrogen_is": "H on metal", "hydrogen": [{"nearest_O_Å": 2.476, "its_metals": "In at 2.02 Å (5 O), In at 2.03 Å (4 O)", "Bader_charge_e": -0.48}], "from_the_chosen_site_Å": 5.28, "film's_change": {"furthest_move": "O by 0.91 Å", "move_over_0.5_Å": "2 O and 1 In", "bonds_broken": "3 In–O", "bonds_made": "1 In–O"}, "atoms_within_3.5_Å_xyz": "H 0.00 0.00 0.00; In -0.85 -0.43 1.79; In -0.73 -1.29 -1.39; Zn 2.14 -0.05 -1.05; O -1.44 -1.96 0.47; O 1.26 -1.60 -1.88; O -1.68 1.61 1.49; O 2.49 -0.81 0.91; O 1.48 1.65 -1.73; Zn -2.36 1.50 -0.37; O -2.12 0.21 -1.91; O 0.61 0.69 2.86", "H's_wavenumbers_cm⁻¹": [1046, 1002, 652], "highest_filled_Kohn–Sham_level_with_over_8%_on_H,_where_near_or_over_the_valence_edge_eV": {"r²SCAN": -1.05, "HSE06": -1.87, "DD-PBE0": -2.59, "HISS": -2.63, "HSE06, relaxed": -1.9}, "formation_energy_eV": {"r²SCAN": 1.55, "HSE06": 1.36, "DD-PBE0": 1.02, "HISS": 0.86, "HSE06, relaxed": 1.33}, "of_which_the_images'_correction_in_r²SCAN_eV": 0.07, "to_add_for_a_free_energy_eV": {"for its H, against 0.05 bar of H₂": {"100 °C": 0.28}}}, {"charge": "−1", "searched_as": "a hydroxyl beside two trapped electrons", "starting_structures": "98, of which 64 gave electrons to the conduction band, 7 went to another place or bonding and 1 trapped their charge elsewhere in the film", "hydrogen_is": "a hydroxyl", "hydrogen": [{"nearest_O_Å": 0.988, "next_O_Å": 1.76, "between_those_O_Å": 2.74, "nearest_O's_metals": "In at 2.25 Å (6 O), In at 2.33 Å (5 O), In at 2.42 Å (6 O)", "Bader_charge_e": 0.61}], "trapped_electrons": {"of_the_highest_filled_level": "In with 4 O has 18% (and gains 0.58 e), In with 4 O has 18% (and gains 0.54 e)", "closest_of_those_metals": "In–In at 2.87 Å, against 3.73 in the perfect film"}, "from_the_chosen_site_Å": 2.22, "film's_change": {"furthest_move": "O by 2.23 Å", "move_over_0.5_Å": "5 O, 3 Zn and 1 In", "bonds_broken": "4 In–O and 3 Zn–O", "bonds_made": "4 In–O and 3 Zn–O"}, "atoms_within_3.5_Å_xyz": "H 0.00 0.00 0.00; O 0.02 -0.98 0.11; O -0.36 1.73 -0.07; Zn -1.81 1.52 1.09; In -0.50 -1.54 2.30; In -0.35 -2.30 -1.68; O -1.96 -0.05 2.22; O 3.01 -0.49 0.03; In 2.05 -2.30 0.18; In 2.55 0.40 -1.74; In 1.18 2.75 0.95; O 1.59 1.25 2.45; In -0.01 2.41 -2.11; O 1.65 -1.53 -2.39; O 2.09 2.48 -0.93; In -3.01 -1.43 0.55; O 1.50 -1.99 2.35; O 1.14 1.07 -3.09", "H's_wavenumbers_cm⁻¹": [3254, 1060, 898], "trapped_electrons'_Kohn–Sham_level_eV": {"r²SCAN": -0.43, "HSE06": -1.05, "DD-PBE0": -1.74, "HISS": -1.62, "HSE06, relaxed": -1.11}, "formation_energy_eV": {"r²SCAN": 1.28, "HSE06": 1.07, "DD-PBE0": 0.75, "HISS": 0.84, "HSE06, relaxed": 1.03}, "of_which_the_images'_correction_in_r²SCAN_eV": 0.09, "relaxed_at_+1,_in_r²SCAN_at_the_lower_cutoff": {"over_the_form_given_at_+1_eV": 1.6, "film's_furthest_atom_from_its_first_place_Å": 2.17}}], "level_(+1/−1)_from_the_conduction_edge_eV": {"r²SCAN": 1.36, "HSE06": 1.14, "DD-PBE0": 0.82, "HISS": 0.83, "HSE06, relaxed": 1.1}, "that_level_with_each_form_at_−1_eV": {"searched as H⁻ on metal": {"r²SCAN": 1.5, "HSE06": 1.28, "DD-PBE0": 0.96, "HISS": 0.84, "HSE06, relaxed": 1.25}, "searched as a hydroxyl beside two trapped electrons": {"r²SCAN": 1.36, "HSE06": 1.14, "DD-PBE0": 0.82, "HISS": 0.83, "HSE06, relaxed": 1.1}}, "that_level_with_the_lower_forms_one_hop_away_eV": {"r²SCAN": 1.39, "HSE06": 1.2, "DD-PBE0": 0.88, "HISS": 0.92, "HSE06, relaxed": 1.17}, "stable_charge_at_the_conduction_edge,_before_any_hop": {"r²SCAN": "+1", "HSE06": "+1", "DD-PBE0": "+1", "HISS": "+1", "HSE06, relaxed": "+1"}, "those_methods_agree_on_it": true, "notes": ["At charge +1, the film doesn't go back once the defect is undone, but in r²SCAN stays 0.26 eV over where it began.", "In the first form at −1, it settled outside the places or the bonding that were searched, and the values are for where it went.", "In the second form at −1, the film doesn't go back once the defect is undone, but in r²SCAN stays 0.12 eV over where it began."], "note_on_the_runs": "A run of rough relaxations has up to four, with the time of all and the steps of the longest.", "run_times": ["rough r²SCAN relaxations of a search, in our DFT code, 32 runs (168 to 169 atoms): 50 to 723 s each on 8 vCPUs (AMD EPYC, Intel Xeon).", "relaxations with a learned potential, and not DFT, 2 runs (169 atoms): 7 s each on one shared H100.", "r²SCAN relaxation and single point, in our DFT code, 5 runs (168 to 169 atoms): 169 to 623 s each on 8 vCPUs (AMD EPYC, Intel Xeon).", "single points in HSE06, DD-PBE0, HISS, with the search for lower states, in our DFT code, 3 runs (169 atoms): 597 to 795 s each on 16 vCPUs (AMD EPYC).", "HSE06 relaxation and single point, in our DFT code, 3 runs (169 atoms): 425 to 579 s each on 16 vCPUs (AMD EPYC, Intel Xeon).", "r²SCAN force constants by finite differences, in our DFT code, 3 runs (169 atoms): 316 to 1,087 s each on 8 vCPUs (Intel Xeon).", "the molecule H₂ in each method, in our DFT code (2 atoms): 44 s on one H200.", "rough r²SCAN relaxations of a search, in our DFT code, 27 runs (168 to 169 atoms): 284 to 2,870 s each on 4 vCPUs (AMD EPYC, Intel Xeon).", "rough r²SCAN relaxations of a search, in our DFT code (168 atoms): 12 s on one H200.", "r²SCAN relaxation and single point, in our DFT code (168 atoms): 15 s on one H200.", "single points in HSE06, DD-PBE0, HISS, with the search for lower states, in our DFT code (168 atoms): 44 s on one H200.", "HSE06 relaxation and single point, in our DFT code (168 atoms): 25 s on one H200.", "single points in r²SCAN, HSE06, DD-PBE0, HISS, with the search for lower states, in our DFT code (168 atoms): 146 s on one H200.", "single points in HSE06, with the search for lower states, in our DFT code (168 atoms): 41 s on one H200."]}